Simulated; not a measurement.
{"formula": "Mo5Si3", "space_group": "I4/mcm", "property": "relaxed structure and ground state", "method": {"name": "PBE", "program": "VASP 6.6.1", "in_general": "The crystal is relaxed with density functional theory in VASP, a plane-wave PAW code, using PBE, a GGA functional, with spin. DFT starts from a learned potential's guess (PET-MAD or PET-OMat) where that lies near the starting structure, and from the starting structure too where the guess goes far. A few collinear magnetic orders are tried wherever a moment survives, and the relaxation keeps the starting symmetry unless such an order lowers it. All this is at 0 K, for perfectly ordered crystals, without zero-point energy, spin–orbit coupling, a Hubbard U or long-range dispersion forces. VASP gives the energies, forces and stresses, and our own optimiser moves the atoms and the cell, with the stress corrected for the finite cutoff."}, "values": {"volume_Å3_per_atom": 14.42, "density_g_per_cm3": 8.12, "formation_energy_eV_per_atom": -0.399, "band_gap_eV": 0.0, "magnetic_order": "none"}, "structure": {"cell": {"a": 9.687, "c": 4.916}, "sites": [["Mo", "4b", 0, 0.5, 0.25], ["Mo", "16k", 0.0771, 0.2243, 0], ["Si", "4a", 0, 0, 0.25], ["Si", "8h", 0.1671, 0.6671, 0]], "relaxed_in": "PBE", "starting_structure": "a measured one from the Crystallography Open Database", "before_relaxation": {"space_group": "I4/mcm", "cell": {"a": 9.62, "c": 4.9}, "sites": [["Mo", "4b", 0, 0.5, 0.25], ["Mo", "16k", 0.074, 0.223, 0], ["Si", "4a", 0, 0, 0.25], ["Si", "8h", 0.17, 0.67, 0]]}}, "measured": ["Measured at an unlisted temperature: a = 9.620 Å and c = 4.900 Å (Acta Chemica Scandinavica 9, 1107, 1955; COD 1537674). The relaxed volume is 1.7% larger. In the measured cell, the relaxed fractional coordinates put every atom within 0.04 Å of its measured place."], "notes_on_the_results": {"notes": ["Relaxed Mo₅Si₃: space group I4/mcm, 16 atoms in the primitive cell, 14.42 Å³ per atom, 8.12 g/cm³", "Neighbours: Mo1 has 10 Mo (2 at 2.46 and 8 at 3.03 Å) and 4 Si at 2.60 Å. Mo2 has 6 Si at 2.54 to 2.81 Å and 9 Mo at 2.72 to 3.25 Å. Si1 has 2 Si at 2.46 Å and 8 Mo at 2.61 Å. Si2 has 10 Mo at 2.54 to 2.81 Å.", "Formation energy: −0.399 eV per atom, from bcc Mo (space group Im-3m) and Si (space group Fd-3m).", "Magnetism: no moments. No lower state came from starting with parallel spins.", "Band gap (PBE): none, so it is a metal. The density of states at the Fermi level, averaged over about 0.1 eV, is 0.55 per eV per atom."]}, "run_times": {"this_calculation": ["The learned potential PET-MAD, first guess at the structure, which DFT may not use (16 atoms): 11 s on 4 vCPUs (AMD EPYC).", "VASP, PBE single point, 4 runs (16 atoms): from 30 s (24 k-points, spin-polarised, light settings) to 89 s (160 k-points, spin-polarised, light settings) on 32 vCPUs, summing to 4.2 min.", "The learned potential PET-OMat, finite-difference Hessian to precondition DFT's relaxation (16 atoms): 10 s on 4 vCPUs (AMD EPYC).", "VASP, PBE relaxation (16 atoms, 81 k-points, 3 steps): 2.5 min on 32 vCPUs (AMD EPYC).", "VASP, PBE single point with band energies (16 atoms, 180 k-points, bands at 82 k-points): 3.0 min on 32 vCPUs (Intel Xeon).", "Together these used 5.2 vCPU-hours."]}}